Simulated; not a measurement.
{"formula": "Mn3Co3Ga2", "space_group": "Pmmm", "property": "optical response and colour of a metal", "method": {"name": "r²SCAN", "program": "dft", "known_error": "In our tests on 21 metals, its reflectance near 633 nm missed the measured one by 4 percentage points in the median, but by 19 to 28 in copper, TiN and AuAl₂, and in an earlier test by 38 in VN."}, "notes": ["The spectrum is that of independent particles, without local fields or spin–orbit coupling. The free electrons' damping isn't calculated, but taken as 0.1 eV. The transitions between bands are smeared by 0.1 eV, and their lifetimes, which would smooth peaks and dips, are left out.", "A reflectance is a flat surface's at normal incidence, and the colour is that of its mirror reflection in daylight. They and ε are means over polarisations. The film is free-standing and has that mean ε, and the sunlight is AM1.5G. The sphere is far smaller than the wavelength, and a value for a range is a mean over photon energy.", "These are the figures of the magnetic order that is given, and can change much with that order. The plasma energy and colour can be far off if the moments are false.", "The lowest plasmon is taken as the first energy at which ε₁ rises through zero with an ε₂ under 2, or under 5 if that zero is sharp. The strongest peak of energy loss can lie far higher. Over 8 eV ε₁ often grazes zero, so the plasmon can be many eV wide, and another zero could have counted. Its energy hasn't been tested against measurement.", "The remaining notes are on the crystal's structure and ground state.", "r²SCAN puts the magnetic metals Cr, Fe and Co too low in energy beside many of their compounds, so one that has been made can seem unstable, most of all where that element is among its competing phases.", "r²SCAN can give a metal moments that are too large, or that the real one lacks, and can choose the wrong order.", "r²SCAN's large moments on Mn made several metals' volumes over 5% too large in our tests."], "caution": "The crystal's structure or ground state is in some doubt; see the notes after the results.", "structure": {"cell": {"a": 3.832, "b": 3.508, "c": 7.598}, "sites": [["Mn", "1a", 0, 0, 0], ["Mn", "2s", 0.5, 0, 0.2618], ["Co", "1c", 0, 0, 0.5], ["Co", "1f", 0.5, 0.5, 0], ["Co", "1h", 0.5, 0.5, 0.5], ["Ga", "2r", 0, 0.5, 0.2572]], "relaxed_in": "r²SCAN", "starting_structure": "a calculated one from the Alexandria database"}, "values": {"unscreened_plasma_energy_of_free_electrons_eV": 4.09, "least_unscreened_plasma_energy_over_polarisations_eV": 3.81, "polarisation_of_plasmon_and_onset": "along a", "lowest_plasmon_eV": 17.35, "interband_onset_eV": null, "reflectance_percent": {"450 nm": 53, "550 nm": 54, "633 nm": 55, "650 nm": 55}, "permittivity_at_633_nm": {"ε1": -1.6, "ε2": 19}, "interband_ε2": {"0.5 eV": 43, "0.75 eV": 48, "1 eV": 40, "1.25 eV": 35, "1.5 eV": 27, "2 eV": 19, "3 eV": 14, "5 eV": 7.6}, "plasmonic_quality_−ε1/ε2_at_633_nm": 0.09, "colour_CIELAB": {"L*": 78, "a*": 0, "b*": 1, "C*": 1}, "sunlight_absorbed_by_an_opaque_piece_percent": 40, "daylight_through_a_10_nm_film_percent": 24, "width_of_hyperbolic_range_eV": 0.0, "absorption_of_a_small_sphere_in_water_um2_per_um3": {"400 to 700 nm": 15, "700 to 1350 nm": 4.8}, "mean_interband_ε2_from_800_to_2500_nm": 39}, "ground_state": {"method": "r²SCAN", "program": "dft", "energy_above_hull_meV_per_atom": 41, "magnetic_order": "ferromagnetic", "kind_of_order_is_decided_in_this_method": false}, "notes_on_the_results": {"notes": ["The free electrons' plasma energy is 4.09 eV (4.3 along a, 4.1 along b and 3.8 along c). The plasmon is given for light polarised along a, where the crystal conducts best. That polarisation's ε₁ first rises through zero at 2.04 eV, but with an ε₂ of 18 that is too damped to count as a plasmon. The lowest zero that is sharp, or has little loss, is the plasmon at 17.35 eV.", "For light polarised along a, the ε₂ of the transitions between bands is already over 1 at 0.3 eV, the lowest energy that is looked at, so no onset is given. A clear window, in which it stays under 1 just above the plasmon, is looked for only where the plasmon lies under 5 eV.", "At 633 nm, depending on the polarisation, it reflects 53% along a, 57% along b and 54% along c, a contrast of 5 points by the unrounded values.", "The absorption of a small sphere of it in water has no strong, clear peak between 0.5 and 5 eV, but rises to 65 μm² per μm³ by 5 eV. The sphere's plasmon needs ε₁ near −3.5 and a small ε₂.", "From 6.67 eV to 7.47 eV, ε₁ is negative for one polarisation and positive for another, and that is the widest of several such stretches. But to count as hyperbolic it has to be larger in size than ε₂ in both, and no such range is 0.05 eV wide. Within that stretch it comes nearest at 7.04 eV, where ε is 0.33 + 5.4i along a, −0.95 + 5.3i along b and 0.65 + 5.4i along c.", "The remaining notes are on the crystal's structure and ground state.", "The crystal's relaxation moved far from the starting structure.", "The magnetic order is undecided, since the lowest states are too close to rank with confidence."]}, "run_times": {"this_property": ["r²SCAN single point with independent-particle optics (8 atoms, 900 k-points, 63 empty bands, spin-polarised): 21 min on 16 vCPUs (AMD EPYC)."]}}